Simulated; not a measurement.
{"formula": "Fe2Pd6Au", "space_group": "C2/m", "property": "plasma frequency and Fermi velocity", "method": {"name": "r²SCAN", "program": "The DFT code and BoltzTraP2 26.3.1", "known_error": "In our tests on 28 metals, its plasma frequencies missed the measured ones by 13% in the median and were mostly too high, most of all in the magnets Fe and FeSn, at 1.7 and 2.6 times the measured."}, "notes": ["BoltzTraP2 interpolated the bands from 9419 irreducible k-points. The sums over the Fermi surface are at 300 K, without spin–orbit coupling. The plasma frequency is Drude's, unscreened. All electrons are taken to have one mean free path λ, which isn't calculated. Correlations that make electrons heavier are left out.", "These are the figures of the magnetic order that is given, and can change much with that order.", "The remaining notes are on the crystal's structure and ground state.", "r²SCAN puts the magnetic metals Cr, Fe and Co too low in energy beside many of their compounds, so one that has been made can seem unstable, most of all where that element is among its competing phases.", "r²SCAN can give a metal moments that are too large, or that the real one lacks, and can choose the wrong order."], "structure": {"cell": {"a": 8.658, "b": 3.9, "c": 8.232, "beta": 107.27}, "sites": [["Fe", "4i", 0.3246, 0, 0.7681], ["Pd", "4i", 0.0023, 0, 0.3318], ["Pd", "4i", 0.3325, 0, 0.445], ["Pd", "4i", 0.3331, 0, 0.1127], ["Au", "2a", 0, 0, 0]], "relaxed_in": "r²SCAN", "starting_structure": "a calculated one from the Alexandria database"}, "values": {"plasma_frequency_eV": 4.57, "rms_fermi_velocity_1e5_m_per_s": 4.31, "resistivity_times_mean_free_path_1e-16_ohm_m2": 14.4, "lowest_plasma_frequency_eV": 4.07, "highest_plasma_frequency_eV": 5.13, "resistivity_times_mean_free_path_along_best_axis_1e-16_ohm_m2": 12.6, "resistivity_times_mean_free_path_along_worst_axis_1e-16_ohm_m2": 15.6, "spin_polarisation_of_current_percent": 64}, "ground_state": {"method": "r²SCAN", "program": "dft", "energy_above_hull_meV_per_atom": 22, "magnetic_order": "ferromagnetic"}, "notes_on_the_results": {"notes": ["The plasma frequency is 5.13 eV at 11° from [10−1], 4.43 at 8° from [101] and 4.07 along b, with a root mean square of 4.57.", "The resistivity times λ is 12.6 × 10⁻¹⁶ Ω m² at 19° from c, 15.5 at 19° from the normal to the bc plane and 15.6 along b, with a harmonic mean of 14.4.", "The mean plasma frequency is 4.13 eV for the majority spin and 1.94 eV for the minority spin, which add in squares. In these sums the two spins have 0.12 and 0.51 states per eV and atom, with root-mean-square velocities of 8.91 and 2.04 × 10⁵ m/s. With one relaxation time, the current's spin polarisation is 64%, in favour of the majority spin."]}, "run_times": {"this_property": ["r²SCAN single point with band energies, 43 runs (9 atoms, 675 k-points, spin-polarised): from 26 s (bands at 399 k-points) to 46 s (bands at 320 k-points) on 16 vCPUs (AMD EPYC), summing to 24 min.", "BoltzTraP2, band interpolation and Boltzmann transport, 3 runs (9 atoms, 11 bands): from 21 s (164 irreducible k-points) to 33 s (1,214 irreducible k-points) on 4 vCPUs (Intel Xeon), summing to 81 s.", "BoltzTraP2, band interpolation and Boltzmann transport, 2 runs (9 atoms, 11 bands): 58 s (3,989 irreducible k-points) and 5.3 min (9,419 irreducible k-points) on 32 vCPUs.", "Together these used 9.9 vCPU-hours."]}}